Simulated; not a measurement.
{"material": "amorphous Y₀.₉Be₀.₁O₁.₄₅ on GaN", "family": "amorphous insulators on GaN and silicon carbide", "design": {"channel": "GaN", "host": "Y", "guest": "Be", "share": 0.1, "nitrogen": 0}, "what": "one cell of amorphous Y₀.₉Be₀.₁O₁.₄₅", "formula": "Be4Y36O58", "method": "Quenched from the melt with the learned potential PET-MAD, which also gave the vibrations, and relaxed with its cell in r²SCAN (our DFT code). The gap with vibrations is from one snapshot, so its difference from the gap at rest is noisy. A gap is at Γ. It passes over one filled level for every 20 anions, and up to as many empty ones that are spread over fewer than ten atoms. The optical permittivity is from r²SCAN in VASP.", "check_against_measurements": {"summary": "Barriers for holes were compared with 18 photoemission values from three groups, mostly of simple oxides on GaN. A change of insulator within one group's values was 0.63 eV off, against 1.03 eV for predicting no change, but among the metal oxides alone it was hardly better than predicting no change. Barriers for electrons failed the same check (1.6 eV off, no better than no change), and oxynitrides, the interface's own dipole and the other properties are unchecked.", "properties": {"barrier for holes": {"bar": "missed, with an error in a change of 0.63 eV, where 0.5 was allowed and predicting no change gives 1.03", "least_change_taken_as_resolved": "0.65 eV"}}, "failed": {"barrier for electrons": "an error in a change of 1.63 eV, against a bar of 0.50 and 1.60 for predicting no change"}}, "known_limit": "Against 12 measured cases on GaN and SiC, ten of this method's conduction edges were within about 0.8 eV, as often high as low. MgO's was about 3 eV too low, and that of an oxide of Al and Ti 1.5 eV too high. So a change in the barrier for electrons between insulators was no better than predicting none.", "caveats": ["By our own rule, a cell is partly crystallised if its cations' strongest Bragg peak is over half a perfect crystal's. Glassy ones have 0.15 to 0.4 of it, and some lie between.", "The hybrid's gaps of these glasses can miss those of real films by about 2 eV either way. Silica's is 9.9 eV against a measured 8.9 (Afanas'ev and Stesmans, 2000), and MgO's barriers on GaN are 2.3 eV for holes and 0.1 for electrons, against a measured 1.2 and 2.8 (Supardan and colleagues, 2019)."], "quench_ps": 13.8, "partly_crystallised": false, "density_g_cm3": 4.837, "optical_permittivity_zz": 3.663, "gap_ev": {"r2scan": 4.146, "hse06": 5.149, "dielectric_dependent_pbe0": 6.083, "dielectric_dependent_pbe0_with_vibrations": 5.779}, "cations": {"Be": {"anions_around": 3.75, "median_bond_angstrom": 1.645}, "Y": {"anions_around": 6.167, "median_bond_angstrom": 2.284}}, "largest_force_left_ev_angstrom": 0.014, "structure_from_learned_potential": {"lattice_angstrom": [[11.281, 0.0, 0.0], [0.0, 11.281, 0.0], [0.0, 0.0, 11.281]], "sites_fractional": [["O", 0.4766, 0.0783, 0.4696], ["Y", 0.6632, 0.9952, 0.5245], ["Y", 0.4569, 0.547, 0.2237], ["O", 0.455, 0.106, 0.2412], ["Y", 0.6989, 0.3911, 0.7383], ["Y", 0.3247, 0.9954, 0.5787], ["O", 0.7829, 0.9488, 0.9941], ["O", 0.1662, 0.89, 0.5509], ["Y", 0.4179, 0.4533, 0.5605], ["O", 0.7661, 0.6768, 0.2798], ["O", 0.8286, 0.658, 0.5282], ["O", 0.0227, 0.9274, 0.3259], ["O", 0.876, 0.2459, 0.0083], ["O", 0.0191, 0.1341, 0.5098], ["Y", 0.864, 0.8158, 0.3976], ["Y", 0.9275, 0.5981, 0.9045], ["O", 0.1952, 0.2431, 0.8343], ["O", 0.2316, 0.4412, 0.5544], ["O", 0.0795, 0.6076, 0.7296], ["Y", 0.1815, 0.4485, 0.7786], ["Y", 0.8687, 0.2751, 0.4387], ["Y", 0.708, 0.3691, 0.0781], ["O", 0.048, 0.7042, 0.0274], ["O", 0.3469, 0.012, 0.7839], ["O", 0.5681, 0.1117, 0.8663], ["Y", 0.7555, 0.0635, 0.8332], ["O", 0.8544, 0.9089, 0.5697], ["O", 0.165, 0.2341, 0.158], ["O", 0.5969, 0.7092, 0.7901], ["Y", 0.0161, 0.9751, 0.639], ["O", 0.3476, 0.9183, 0.3704], ["Y", 0.997, 0.3442, 0.1296], ["O", 0.0297, 0.3586, 0.6917], ["Y", 0.2424, 0.7272, 0.679], ["O", 0.7242, 0.1525, 0.4395], ["O", 0.4465, 0.3127, 0.4193], ["O", 0.5199, 0.5655, 0.4271], ["Y", 0.9263, 0.6389, 0.1802], ["Be", 0.4199, 0.0313, 0.3491], ["O", 0.3767, 0.1992, 0.0146], ["Y", 0.946, 0.5204, 0.6032], ["Y", 0.7545, 0.7538, 0.6814], ["Y", 0.9755, 0.2458, 0.8376], ["O", 0.0862, 0.451, 0.9516], ["Y", 0.6033, 0.2377, 0.3202], ["Y", 0.1568, 0.5298, 0.3822], ["O", 0.7657, 0.9331, 0.2617], ["Y", 0.1732, 0.8117, 0.363], ["O", 0.3424, 0.5565, 0.738], ["O", 0.5003, 0.7401, 0.2294], ["Y", 0.4627, 0.7605, 0.4364], ["Y", 0.5277, 0.0879, 0.0561], ["O", 0.2572, 0.1767, 0.3941], ["O", 0.3318, 0.2, 0.6104], ["O", 0.7949, 0.7186, 0.0358], ["O", 0.799, 0.2339, 0.7583], ["Y", 0.6689, 0.8087, 0.1577], ["Y", 0.1989, 0.1293, 0.9976], ["O", 0.9664, 0.0546, 0.8141], ["Y", 0.4887, 0.5732, 0.8666], ["O", 0.5276, 0.8941, 0.0243], ["O", 0.7455, 0.3818, 0.303], ["Y", 0.3636, 0.7991, 0.0736], ["O", 0.0227, 0.4016, 0.4494], ["Be", 0.2668, 0.9068, 0.8536], ["O", 0.6677, 0.9439, 0.7122], ["Y", 0.1489, 0.271, 0.5536], ["Y", 0.8476, 0.0707, 0.1444], ["Y", 0.3415, 0.2757, 0.225], ["Be", 0.8039, 0.8198, 0.9485], ["Y", 0.038, 0.8907, 0.9471], ["Y", 0.4052, 0.2051, 0.7992], ["O", 0.7759, 0.4144, 0.5516], ["O", 0.505, 0.3685, 0.713], ["O", 0.9377, 0.2073, 0.2642], ["O", 0.0214, 0.6811, 0.3669], ["Y", 0.5045, 0.8837, 0.8071], ["O", 0.3905, 0.597, 0.0368], ["O", 0.8649, 0.488, 0.0711], ["Y", 0.1925, 0.5704, 0.0828], ["O", 0.0327, 0.0379, 0.0798], ["O", 0.2384, 0.9386, 0.9918], ["O", 0.2398, 0.7176, 0.2017], ["O", 0.8786, 0.796, 0.8359], ["Be", 0.3847, 0.2022, 0.4761], ["O", 0.6291, 0.4436, 0.9202], ["O", 0.4184, 0.8359, 0.6213], ["O", 0.6777, 0.1767, 0.1371], ["O", 0.5255, 0.3741, 0.18], ["Y", 0.7138, 0.5442, 0.4138], ["O", 0.1447, 0.8772, 0.7843], ["O", 0.6436, 0.8145, 0.4755], ["Y", 0.0908, 0.1022, 0.307], ["O", 0.3457, 0.781, 0.864], ["O", 0.0632, 0.5045, 0.2078], ["O", 0.2896, 0.4643, 0.2462], ["O", 0.2764, 0.6723, 0.474], ["O", 0.8204, 0.5492, 0.7544]]}, "structure_after_r2scan": {"lattice_angstrom": [[11.469, 0.159, -0.014], [0.159, 11.326, 0.554], [-0.014, 0.554, 11.036]], "sites_fractional": [["O", 0.4787, 0.0657, 0.4682], ["Y", 0.6637, 0.979, 0.4857], ["Y", 0.4622, 0.5293, 0.2405], ["O", 0.4698, 0.1119, 0.2333], ["Y", 0.696, 0.3934, 0.7471], ["Y", 0.3167, 0.9964, 0.5717], ["O", 0.7876, 0.9569, 0.9931], ["O", 0.1505, 0.9429, 0.4974], ["Y", 0.4128, 0.4167, 0.5564], ["O", 0.777, 0.6868, 0.2871], ["O", 0.8353, 0.6626, 0.528], ["O", 0.0118, 0.9512, 0.2798], ["O", 0.8811, 0.2657, 0.0256], ["O", 0.0212, 0.1498, 0.521], ["Y", 0.8761, 0.8146, 0.3887], ["Y", 0.9332, 0.6101, 0.8971], ["O", 0.2006, 0.2341, 0.8179], ["O", 0.2269, 0.4387, 0.5752], ["O", 0.0741, 0.6059, 0.7394], ["Y", 0.1804, 0.4413, 0.7984], ["Y", 0.8646, 0.2891, 0.4385], ["Y", 0.7221, 0.3785, 0.0825], ["O", 0.0437, 0.7104, 0.0256], ["O", 0.3434, 0.0075, 0.7755], ["O", 0.5661, 0.0861, 0.8515], ["Y", 0.7497, 0.0442, 0.8017], ["O", 0.8506, 0.9048, 0.5523], ["O", 0.172, 0.215, 0.1609], ["O", 0.5916, 0.7113, 0.7989], ["Y", 0.0071, 0.9687, 0.6246], ["O", 0.3528, 0.9133, 0.344], ["Y", 0.0157, 0.3497, 0.1291], ["O", 0.0179, 0.3594, 0.7264], ["Y", 0.2477, 0.7143, 0.6892], ["O", 0.7282, 0.1587, 0.4547], ["O", 0.4489, 0.307, 0.4034], ["O", 0.5075, 0.5545, 0.4444], ["Y", 0.9242, 0.6352, 0.1791], ["Be", 0.4031, 0.0418, 0.3407], ["O", 0.3878, 0.1955, 0.9985], ["Y", 0.9428, 0.5192, 0.6129], ["Y", 0.7426, 0.7492, 0.6765], ["Y", 0.9592, 0.2169, 0.8591], ["O", 0.1177, 0.4505, 0.9782], ["Y", 0.6076, 0.2374, 0.3159], ["Y", 0.1571, 0.5344, 0.3909], ["O", 0.7472, 0.9429, 0.2791], ["Y", 0.1716, 0.8224, 0.3453], ["O", 0.3365, 0.548, 0.7663], ["O", 0.511, 0.7223, 0.236], ["Y", 0.4493, 0.7524, 0.4399], ["Y", 0.5496, 0.0935, 0.0526], ["O", 0.2891, 0.1434, 0.3798], ["O", 0.3341, 0.2068, 0.5957], ["O", 0.7878, 0.7248, 0.0444], ["O", 0.7838, 0.2292, 0.7878], ["Y", 0.6678, 0.814, 0.1653], ["Y", 0.2104, 0.123, 0.9973], ["O", 0.9498, 0.0442, 0.7846], ["Y", 0.4843, 0.5768, 0.8842], ["O", 0.5276, 0.9008, 0.0321], ["O", 0.7328, 0.4003, 0.305], ["Y", 0.3731, 0.7984, 0.0842], ["O", 0.0215, 0.4064, 0.4699], ["Be", 0.2671, 0.902, 0.8486], ["O", 0.6551, 0.9361, 0.685], ["Y", 0.1365, 0.2741, 0.5994], ["Y", 0.8651, 0.0797, 0.1505], ["Y", 0.3482, 0.2724, 0.2089], ["Be", 0.8053, 0.8281, 0.9526], ["Y", 0.0367, 0.9013, 0.9304], ["Y", 0.4109, 0.1927, 0.7899], ["O", 0.7784, 0.4222, 0.5589], ["O", 0.5125, 0.35, 0.7104], ["O", 0.9444, 0.213, 0.2726], ["O", 0.0279, 0.6922, 0.3584], ["Y", 0.5033, 0.8862, 0.8048], ["O", 0.3949, 0.6012, 0.0556], ["O", 0.8783, 0.4953, 0.0654], ["Y", 0.1983, 0.5802, 0.0909], ["O", 0.0239, 0.0732, 0.0117], ["O", 0.2277, 0.9317, 0.9859], ["O", 0.2449, 0.7149, 0.211], ["O", 0.8696, 0.8065, 0.8323], ["Be", 0.3922, 0.1925, 0.4654], ["O", 0.6275, 0.4456, 0.9211], ["O", 0.3984, 0.8272, 0.6199], ["O", 0.6917, 0.182, 0.141], ["O", 0.525, 0.3713, 0.1669], ["Y", 0.7035, 0.5659, 0.4281], ["O", 0.1493, 0.8779, 0.7644], ["O", 0.6305, 0.781, 0.4896], ["Y", 0.0981, 0.1054, 0.3413], ["O", 0.3476, 0.7796, 0.8735], ["O", 0.0659, 0.5041, 0.2188], ["O", 0.2899, 0.4576, 0.2572], ["O", 0.2577, 0.6845, 0.4835], ["O", 0.8156, 0.5555, 0.7611]]}, "run_times": ["r²SCAN and HSE06 on the channel's crystal in our DFT code (4 atoms): 11 s on 16 vCPUs (Intel Xeon).", "melt, quench and vibrations of the glass with PET-MAD, 6 runs (98 atoms): 965 to 1,027 s each on 4 vCPUs (Intel Xeon).", "r²SCAN relaxation of the glass in our DFT code, 6 runs (98 atoms): 163 to 1,321 s each on 16 vCPUs (AMD EPYC, Intel Xeon).", "levels of the glass in our DFT code, once with HSE06 and twice with dielectric-dependent PBE0, 6 runs (98 atoms): 182 to 1,162 s each on 16 vCPUs (AMD EPYC, Intel Xeon).", "melt and quench of the insulator on the channel with PET-MAD, 10 runs (280 atoms): 864 to 1,283 s each on 16 vCPUs (AMD EPYC, Intel Xeon).", "r²SCAN relaxation of the stack in our DFT code, 10 runs (370 atoms): 314 to 1,028 s each on 16 vCPUs (AMD EPYC, Intel Xeon)."]}